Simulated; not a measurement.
{"formula": "LiNpSn2Br8", "space_group": "P2/m", "property": "orbital make-up of the electronic states", "method": {"name": "r²SCAN+U (U = 1 eV on Np), with Löwdin's projections of the states", "program": "dft", "known_error": "We haven't tested it with a U on an f shell, and without a U another choice of orbitals often changes a share by 10 to 60% of itself, and typically moves a centre by 0.1 eV, or by 0.3 for an early metal's d and 0.7 for a metal's p."}, "notes": ["The DFT code projects the states on free atoms' orbitals, made orthogonal by Löwdin's method, and our own script averages over energy, so counts and shares are approximate.", "A shell's centre is the mean energy of the middle 80% of its filled states, over all its element's atoms, and its marks are the means around their 10% and 90% points. Its count includes its share of the bonds, so a formally empty shell has one too.", "Energies are from the valence-band top, and states are counted down to −12 eV, or −17 for Np 6d, Sn 5s, Sn 5p and Br 4p. A shell may have gaps between its marks, so its centre is a mean and needn't be a level. Weight in a distant band can pull a mark far out, and the centre too.", "The U lowers the filled states of the shell that it acts on and raises the empty ones, so these figures depend on its size.", "In reality the 5f states of Np are much changed by spin–orbit coupling and by correlation, which are left out, so their figures are only a rough guide.", "The shares of the highest filled and the lowest empty state are means over any states that are degenerate with them. Those within 0.3 eV can differ, since a flatter band nearby can outweigh that state.", "The rest of the states lies in shells that aren't named, such as most elements' outer s, or in no orbital, as between the atoms. Most metals' empty p shells aren't projected on, so their neighbours' counts and shares take in part of that weight.", "The d shell of Np is wide enough to take in part of the neighbours' states, so its weight in the filled states can be too high.", "These states are calculated without spin–orbit coupling, which would split Br 4p and Sn 5p.", "The remaining notes are on the crystal's structure and ground state.", "The ground state's moments on neptunium are the spins alone, without the orbital moments that spin–orbit coupling brings. The real moments on neptunium, and their order, may be quite different, or they may vanish.", "With spin–orbit coupling a gap in r²SCAN+U is usually too narrow, so it needn't be nearer the real one than the gap without.", "r²SCAN+U can choose the wrong magnetic order, or give one to a crystal that really has none."], "caution": "The crystal's structure or ground state is in some doubt; see the notes after the results.", "values": {"filled_shells": {"Np 6d": {"electrons_per_atom": 1.7, "centre_eV": null, "lower_mark_eV": null, "upper_mark_eV": -2.0}, "Np 5f": {"electrons_per_atom": 4.2, "centre_eV": -0.54, "lower_mark_eV": -1.9, "upper_mark_eV": -0.2}, "Sn 5s": {"electrons_per_atom": 2.0, "centre_eV": -5.31, "lower_mark_eV": -7.4, "upper_mark_eV": -0.7}, "Sn 5p": {"electrons_per_atom": 1.4, "centre_eV": null, "lower_mark_eV": null, "upper_mark_eV": -2.5}, "Br 4p": {"electrons_per_atom": 5.4, "centre_eV": -2.57, "lower_mark_eV": -3.9, "upper_mark_eV": -1.4}}, "shares_within_0.3_eV_of_the_valence_band_top_percent": {"Np 5f": 73, "Br 4p": 22, "Sn 5s": 4, "the rest": 1}, "shares_within_0.3_eV_of_the_conduction_band_bottom_percent": {"Np 5f": 76, "Sn 5p": 14, "Np 6d": 4, "Br 4p": 3, "the rest": 4}, "shares_of_the_highest_filled_state_percent": {"Np 5f": 53, "Br 4p": 36, "Sn 5s": 10, "the rest": 1}, "shares_of_the_lowest_empty_state_percent": {"Np 5f": 74, "Sn 5p": 15, "Np 6d": 3, "Br 4p": 3, "the rest": 6}, "other_spins_edge_below_the_valence_band_top_eV": 0.36, "other_spins_edge_above_the_conduction_band_bottom_eV": 0.15, "top_and_bottom_have_opposite_spins": false}, "structure": {"cell": {"a": 6.722, "b": 8.509, "c": 7.158, "beta": 92.54}, "sites": [["Li", "1a", 0, 0, 0], ["Np", "1b", 0, 0.5, 0], ["Sn", "2l", 0.5, 0.2383, 0.5], ["Br", "2m", 0.2633, 0, 0.6566], ["Br", "2n", 0.2363, 0.5, 0.671], ["Br", "4o", 0.2334, 0.2351, 0.1502]], "relaxed_in": "r²SCAN+U (U = 1 eV on Np)", "starting_structure": "a calculated one from the Alexandria database"}, "ground_state": {"method": "r²SCAN+U", "program": "dft", "energy_above_hull_meV_per_atom": 48, "magnetic_order": "ferromagnetic", "kind_of_order_is_decided_in_this_method": false}, "notes_on_the_results": {"notes": ["Part of Np 6d lies far down, among the s bands, which pull its lower mark down to −14.8 eV, and can pull its centre too, which comes out at −4.62 eV, so neither is given as a value.", "Part of Sn 5p lies far down, among the s bands, which pull its lower mark down to −14.4 eV, and can pull its centre too, which comes out at −4.53 eV, so neither is given as a value.", "The remaining notes are on the crystal's structure and ground state.", "The magnetic order is undecided, since the lowest states are too close to rank with confidence.", "The gap depends on the order: in r²SCAN+U and on the same k-points, another state, with opposed spins and no net moment, has a gap that is 0.12 eV wider.", "The electrons with a U may settle in several states, and this is the lowest that a search found in this cell."]}, "run_times": {"this_property": ["r²SCAN+U single point with density of states (12 atoms, 48 k-points, 504-point k-mesh for the density of states, spin-polarised): 1.8 min on 16 vCPUs (Intel Xeon)."]}}